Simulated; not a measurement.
{"formula": "TcH2Br6", "space_group": "C2/c", "property": "altermagnetism and spin splitting", "method": {"name": "r²SCAN+rVV10", "program": "dft", "known_error": "Its classing of a given order agreed with a second analysis for all 137 antiferromagnets in our tests, so it is as sure as the calculated order and structure."}, "notes": ["These values belong to the calculated collinear order, which may well not be the real one, and another order would have others.", "In the calculated order, spins are opposed in half of the Tc–Tc pairs at 3.81 Å. The real crystal's pattern can be another.", "The remaining notes are on the crystal's structure and ground state.", "Without a U, the gap in r²SCAN+rVV10 of a compound with moments on an open d shell can be several times too narrow.", "r²SCAN+rVV10 can choose the wrong magnetic order, or give one to a crystal that really has none."], "structure": {"cell": {"a": 13.006, "b": 11.528, "c": 6.305, "beta": 97.81}, "sites": [["Tc", "4e", 0, 0.093, 0.25], ["H", "8f", 0.1251, 0.4774, 0.8021], ["Br", "8f", 0.1111, 0.0738, 0.6103], ["Br", "8f", 0.1165, 0.2351, 0.1337], ["Br", "8f", 0.1277, 0.406, 0.6141]], "relaxed_in": "r²SCAN+rVV10", "starting_structure": "a calculated one from the Alexandria database"}, "values": {"is_altermagnet": false, "largest_spin_moment_within_a_sphere_μB": 1.99}, "ground_state": {"method": "r²SCAN+rVV10", "program": "dft", "energy_above_hull_meV_per_atom": 15, "magnetic_order": "antiferromagnetic"}, "notes_on_the_results": {"notes": ["It isn't an altermagnet, since a translation takes one spin's atoms to the other's, which makes the two spins' bands the same at every k-point. None of the orders that were searched is one."]}}